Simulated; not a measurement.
{"formula": "VPt14Zn", "space_group": "P4/mmm", "property": "relaxed structure and formation energy", "method": {"name": "r²SCAN", "program": "our DFT code", "known_error": "On magnetic metals in our tests, it missed measured formation enthalpies by 0.08 eV per atom and volumes by 2% on average. Its competing phases and elements may have used any of our builds. Put on one zero, their energies agreed within 0.13 meV per atom in nine of ten, but about one magnetic run in fifty ended in another state."}, "notes": ["A learned potential took the relaxation's first steps, and DFT finished it. No distortion of lower symmetry was looked for, except any that an order of spins or orbitals brings, so the crystal may be unstable against one.", "The values with spin–orbit coupling rest on a further run, with no atom moved and the spins started along c. All the others leave it out. In our tests on six compounds, our DFT code and VASP differed by 0.01 eV per atom on average in the coupling's effect on the formation energy.", "The hull is built from a list of measured and predicted phases of these elements, in the same method. Most of those were relaxed by a learned potential and then loosely by DFT, which in a few left the potential's cell as it was.", "In our tests the cohesive energies of 22 transition metals missed by 0.4 eV per atom on average, and a compound carries its elements' errors in proportion.", "The states at the Fermi level are averaged over about 0.1 eV.", "A label such as Pt1 counts that element's sites, in the structure's order.", "The formation energy is relative to bcc V, fcc Pt and hcp Zn.", "Our list of phases has no other structure of this formula, so none was compared.", "r²SCAN can give a metal moments that are too large, or that the real one lacks, and can choose the wrong order."], "values": {"formation_energy_eV_per_atom": -0.242, "energy_above_hull_meV_per_atom": 26, "cohesive_energy_eV_per_atom": 5.6, "band_gap_eV": 0.0, "states_at_fermi_level_per_eV_per_atom": 1.11, "unenhanced_sommerfeld_coefficient_mJ_per_K2_per_mol_of_atoms": 2.62, "density_g_per_cm3": 19.7, "volume_Å3_per_atom": 15.0, "magnetic_order": "antiferromagnetic", "kind_of_order_is_decided_in_this_method": true, "net_moment_μB_per_formula_unit": 0.0, "formation_energy_with_spin_orbit_eV_per_atom": -0.228, "band_gap_with_spin_orbit_eV": 0.0, "states_at_fermi_level_with_spin_orbit_per_eV_per_atom": 1.1, "dimensions_of_bonding": 3, "is_polar": false, "nearest_neighbours_Å": {"V–Pt": 2.72, "Pt–Pt": 2.73, "Pt–Zn": 2.74}, "neighbours": {"V": "12 Pt (8 at 2.72 and 4 at 2.76 Å) [cuboctahedron]", "Pt1, Pt2 and Pt3": "12 Pt at 2.76 to 2.83 Å [cuboctahedron]", "Pt4": "8 Pt at 2.73 Å, 2 V at 2.76 Å and 2 Zn at 2.76 Å [cuboctahedron]", "Pt5": "1 V at 2.72 Å, 10 Pt at 2.73 to 2.83 Å and 1 Zn at 2.74 Å [cuboctahedron]", "Zn": "12 Pt (8 at 2.74 and 4 at 2.76 Å) [cuboctahedron]"}, "shortest_distances_of_other_pairs_Å": {"V–Zn": 3.9}, "lowest_mixture_of_other_formulas": [{"formula": "VPt8", "space_group": "I4/mmm", "share_of_atoms": 0.562, "formation_energy_eV_per_atom": -0.294, "structure_is_from": "the Materials Project"}, {"formula": "Pt7Zn", "space_group": "Fm-3m", "share_of_atoms": 0.25, "formation_energy_eV_per_atom": -0.21, "structure_is_by_analogy": true}, {"formula": "Pt5Zn", "space_group": "Cmmm", "share_of_atoms": 0.188, "formation_energy_eV_per_atom": -0.267, "structure_is_from": "Alexandria"}], "energy_above_that_mixture_meV_per_atom": 26}, "structure": {"cell": {"a": 5.515, "c": 7.892}, "sites": [["V", "1a", 0, 0, 0], ["Pt", "1b", 0, 0, 0.5], ["Pt", "1d", 0.5, 0.5, 0.5], ["Pt", "2e", 0, 0.5, 0.5], ["Pt", "2f", 0, 0.5, 0], ["Pt", "8r", 0.2482, 0.2482, 0.2416], ["Zn", "1c", 0.5, 0.5, 0]], "relaxed_in": "r²SCAN", "before_relaxation": {"source": "a calculated one from the Alexandria database", "space_group": "P4/mmm", "cell": {"a": 5.601, "c": 7.827}, "sites": [["V", "1a", 0, 0, 0], ["Pt", "1b", 0, 0, 0.5], ["Pt", "1d", 0.5, 0.5, 0.5], ["Pt", "2e", 0, 0.5, 0.5], ["Pt", "2f", 0, 0.5, 0], ["Pt", "8r", 0.2477, 0.2477, 0.2417], ["Zn", "1c", 0.5, 0.5, 0]]}}, "run_times": {"relaxation_and_ground_state": ["The learned potential PET-OMat, first guess at the structure, which DFT may not use (16 atoms): 13 s on 4 vCPUs (AMD EPYC).", "Our DFT code, r²SCAN single point, 4 runs (16 atoms): from 14 s (245 k-points, light settings) to 34 s (36 k-points, spin-polarised) on 4 vCPUs, summing to 1.7 min.", "Our DFT code, r²SCAN single point, 12 runs (spin-polarised): from 12 s (16 atoms, 256 k-points, light settings) to 3.9 min (64 atoms, 64 k-points, light settings) on 16 vCPUs, summing to 15 min.", "Our DFT code, r²SCAN relaxation, 6 runs (spin-polarised): from 31 s (16 atoms, 150 k-points, 5 steps) to 5.9 min (32 atoms, 432 k-points, 4 steps) on 16 vCPUs (Intel Xeon), summing to 14 min.", "Our DFT code, r²SCAN single point with band energies (32 atoms, 432 k-points, bands at 69 k-points, spin-polarised): 3.4 min on 16 vCPUs (Intel Xeon).", "Our DFT code, r²SCAN single point with density of states (32 atoms, 36 k-points, 288-point k-mesh for the density of states, spin-polarised): 48 s on 16 vCPUs (Intel Xeon).", "Our DFT code, r²SCAN+SOC single point with density of states (32 atoms, 36 k-points, 288-point k-mesh for the density of states): 5.5 min on 16 vCPUs (Intel Xeon).", "Together these used 10 vCPU-hours."]}}